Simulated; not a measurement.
{"formula": "BaMg4AgIn2", "space_group": "R-3m", "property": "relaxed structure and formation energy", "method": {"name": "r²SCAN", "program": "dft", "known_error": "On alloys and other crystals with few anions or none in our tests, it missed measured formation enthalpies by 0.05 eV per atom and volumes by 1.5% on average. Its competing phases and elements may have used any of our builds. Put on one zero, their energies agreed within 0.13 meV per atom in nine of ten, but about one magnetic run in fifty ended in another state."}, "notes": ["A learned potential took the relaxation's first steps, and DFT finished it. No distortion of lower symmetry was looked for, except any that an order of spins or orbitals brings, so the crystal may be unstable against one.", "The hull is built from a list of measured and predicted phases of these elements, in the same method. Most of those were relaxed by a learned potential and then loosely by DFT, which in a few left the potential's cell as it was.", "In our tests the cohesive energies of 22 transition metals missed by 0.4 eV per atom on average, and a compound carries its elements' errors in proportion.", "The states at the Fermi level are averaged over about 0.1 eV.", "A label such as Mg1 counts that element's sites, in the structure's order.", "The formation energy is relative to bcc Ba, hcp Mg, fcc Ag and tetragonal In.", "Our list of phases has no other structure of this formula, so none was compared."], "values": {"formation_energy_eV_per_atom": -0.217, "energy_above_hull_meV_per_atom": 106, "cohesive_energy_eV_per_atom": 2.29, "band_gap_eV": 0.0, "states_at_fermi_level_per_eV_per_atom": 0.3, "unenhanced_sommerfeld_coefficient_mJ_per_K2_per_mol_of_atoms": 0.7, "density_g_per_cm3": 4.54, "volume_Å3_per_atom": 26.18, "magnetic_order": "none", "dimensions_of_bonding": 3, "is_polar": false, "nearest_neighbours_Å": {"Mg–Ag": 2.66, "Mg–In": 2.85, "Ba–Mg": 3.68}, "neighbours": {"Ba": "8 Mg (6 at 3.68 and 2 at 4.11 Å) and 6 In at 3.83 Å", "Mg1": "3 Ag at 2.97 Å, 4 In (3 at 3.23 and 1 at 3.33 Å), 6 Mg at 3.35 Å and 1 Ba at 4.11 Å", "Mg2": "1 Ag at 2.66 Å, 3 In at 2.85 Å, 3 Mg at 3.35 Å and 3 Ba at 3.68 Å", "Ag": "8 Mg (2 at 2.66 and 6 at 2.97 Å) [cube]", "In": "7 Mg (3 at 2.85, 3 at 3.23 and 1 at 3.33 Å), 3 Ag at 3.74 Å and 3 Ba at 3.83 Å"}, "lowest_mixture_of_other_formulas": [{"formula": "BaMg2In2", "space_group": "I4/mmm", "share_of_atoms": 0.625, "formation_energy_eV_per_atom": -0.421, "structure_is_from": "the Materials Project"}, {"formula": "Mg2Ag", "space_group": "Fd-3m", "share_of_atoms": 0.375, "formation_energy_eV_per_atom": -0.16, "structure_is_from": "Alexandria"}], "energy_above_that_mixture_meV_per_atom": 106}, "structure": {"cell": {"a": 4.917, "c": 30.012}, "sites": [["Ba", "3a", 0, 0, 0], ["Mg", "6c", 0, 0, 0.137], ["Mg", "6c", 0, 0, 0.4113], ["Ag", "3b", 0, 0, 0.5], ["In", "6c", 0, 0, 0.2479]], "relaxed_in": "r²SCAN", "before_relaxation": {"source": "a calculated one from the Alexandria database", "space_group": "R-3m", "cell": {"a": 4.947, "c": 29.936}, "sites": [["Ba", "3a", 0, 0, 0], ["Mg", "6c", 0, 0, 0.1367], ["Mg", "6c", 0, 0, 0.4092], ["Ag", "3b", 0, 0, 0.5], ["In", "6c", 0, 0, 0.2477]]}}, "notes_on_the_results": {"notes": ["No moments survive from a start with parallel spins."]}, "run_times": {"relaxation_and_ground_state": ["The learned potential PET-MAD, first guess at the structure, which DFT may not use (8 atoms): 10 s on 4 vCPUs (Intel Xeon).", "r²SCAN single point, 4 runs (8 atoms): from 8 s (196 k-points, light settings) to 14 s (196 k-points, spin-polarised, light settings) on 4 vCPUs (Intel Xeon), summing to 46 s.", "r²SCAN relaxation (8 atoms, 242 k-points, 5 steps): 8 s on 16 vCPUs (AMD EPYC).", "r²SCAN single point with band energies (8 atoms, 256 k-points, bands at 150 k-points): 8 s on 16 vCPUs (AMD EPYC).", "Together these used 8.0 vCPU-minutes."]}}